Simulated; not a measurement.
{"formula": "Y(CO3)F", "space_group": "P-62m", "property": "large polarons", "method": {"name": "r²SCAN, by Fröhlich's model and Feynman's solution of it, from the band masses, the Born charges and the vibrations at Γ", "program": "dft", "known_error": "In our tests on six simple semiconductors and halides, the electrons' coupling lay within 20% of the value that follows from measurements in five (listed by Devreese, arXiv:cond-mat/0004497) and was half of it in CuCl (whose measured phonon we took from memory), and holes, edges of d or f bands and compounds of Pb, Bi or Po weren't tested."}, "notes": ["Masses are in electron masses, at the polar phonons' energy from each band edge, and α is the Fröhlich coupling. The model leaves out short-range forces, which can trap a carrier whatever its α.", "The remaining notes are on the crystal's structure and ground state.", "The gap in r²SCAN is typically 20 to 30% too narrow, by our tests."], "caution": "Some of these results are doubtful; see the notes after them.", "structure": {"cell": {"a": 6.873, "c": 4.757}, "sites": [["Y", "3f", 0.3229, 0, 0], ["C", "3g", 0.6036, 0, 0.5], ["O", "3g", 0.4162, 0, 0.5], ["O", "6i", 0.6916, 0, 0.2641], ["F", "1a", 0, 0, 0], ["F", "2c", "1/3", "2/3", 0]], "relaxed_in": "r²SCAN", "starting_structure": "a guess, made by putting other elements into another crystal's structure, and relaxing or resizing it with learned potentials"}, "values": {"electron_frohlich_coupling": null, "electron_polaron_binding_meV": null, "electron_polaron_mass_m_e": null, "hole_frohlich_coupling": null, "hole_polaron_binding_meV": null, "hole_polaron_mass_m_e": null, "mean_longitudinal_polar_phonon_meV": null}, "ground_state": {"method": "r²SCAN", "program": "dft", "energy_above_hull_meV_per_atom": 44, "magnetic_order": "none"}, "notes_on_the_results": {"notes": ["A vibration at Γ is imaginary, at 78i cm⁻¹, so the crystal would distort. That vibration's kinetic energy is 73% O and 27% F.", "ε∞ is 3.07. What follows is for the undistorted crystal, and leaves out any vibration that stays imaginary with the long wave's own field. By the others, 1/ε∞ − 1/ε₀, as a mean over directions, is 0.253. The longitudinal polar modes that screen most lie between 36 and 193 meV. One mean stands for them only roughly. Of all this, only ε∞ counts as a value.", "Electrons, at L: the conductivity mass is 1.8, and α uses ⟨√m⟩² = 1.9. Summed over the polar modes, α is 5.69, and with a mean phonon of 55 meV the length √(ħ/2mω) is 6.1 Å. The polaron is bound by 346 meV, and its mass is 11. The polaron's binding and mass are unsure, since so strongly coupled a carrier may well trap itself and hop, which a large polaron's model doesn't describe. None of these numbers for the electrons counts as a value, since the crystal would distort.", "Holes, at M: the conductivity mass is 2.2, and α uses ⟨√m⟩² = 4.6. Summed over the polar modes, α is 9.21, and with a mean phonon of 53 meV the length √(ħ/2mω) is 3.9 Å. The polaron is bound by 636 meV, and its mass is 2100. With the band's anisotropy, the coupling is taken to add to the polaron's mass as α = 15.64 would in a round band. By direction and band, the masses run from about 0.83 to 26 or more, so one mass stands for them only roughly. The polaron's binding and mass are unsure, since so strongly coupled a carrier may well trap itself and hop, which a large polaron's model doesn't describe. None of these numbers for the holes counts as a value, since the crystal would distort.", "The remaining notes are on the crystal's structure and ground state.", "The crystal lies 44 meV per atom above another structure of this formula, one from our own calculations in space group P-62c."]}, "run_times": {"this_property": ["r²SCAN DFPT Γ-point phonons, permittivity and Born charges with their ground state (18 atoms, 80 k-points, further k-points of its own for the field's response): 57 s on 16 vCPUs (Intel Xeon).", "r²SCAN single point with band energies, 2 runs (18 atoms, 80 k-points, bands at 49 k-points): 27 s each on 4 vCPUs (Intel Xeon).", "Together these used 19 vCPU-minutes."]}}